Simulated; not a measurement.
{"formula": "Ba2BiRhO6", "space_group": "Fm-3m", "property": "relaxed structure and formation energy", "method": {"name": "r²SCAN", "program": "dft", "known_error": "On oxides and halides in our tests, it missed measured formation enthalpies by 0.07 eV per atom and volumes by 1% on average. Its competing phases and elements may have used any of our builds. Put on one zero, their energies agreed within 0.13 meV per atom in nine of ten, but about one magnetic run in fifty ended in another state."}, "notes": ["A learned potential took the relaxation's first steps, and DFT finished it. No distortion of lower symmetry was looked for, except any that an order of spins or orbitals brings, so the crystal may be unstable against one.", "The values with spin–orbit coupling rest on a further run, with no atom moved and the spins started along c. All the others leave it out. In our tests on four compounds of Pb, formation energies lay 0.12 eV per atom below measured enthalpies on average without the coupling, and 0.03 below with it.", "The hull is built from a list of measured and predicted phases of these elements, in the same method. Most of those were relaxed by a learned potential and then loosely by DFT, which in a few left the potential's cell as it was.", "In our tests the cohesive energies of 22 transition metals missed by 0.4 eV per atom on average, and a compound carries its elements' errors in proportion.", "Without spin–orbit coupling, which lowers free atoms of Tl, Pb, Bi and Po, the cohesive energy is too high.", "The states at the Fermi level are averaged over about 0.1 eV.", "The formation energy is relative to bcc Ba, rhombohedral Bi, fcc Rh and O₂ molecules.", "Our list of phases has no other structure of this formula, so none was compared.", "Without a U, r²SCAN can turn an insulating oxide or halide with moments into a metal.", "The magnetic orders were compared without spin–orbit coupling, which is strong on Rh, and can change which is lowest.", "r²SCAN can give a metal moments that are too large, or that the real one lacks, and can choose the wrong order."], "structure": {"cell": {"a": 8.45}, "sites": [["Ba", "8c", 0.25, 0.25, 0.25], ["Bi", "4a", 0, 0, 0], ["Rh", "4b", 0.5, 0.5, 0.5], ["O", "24e", 0.2665, 0, 0]], "relaxed_in": "r²SCAN", "before_relaxation": {"source": "a calculated one from the Open Quantum Materials Database", "space_group": "Fm-3m", "cell": {"a": 8.439}, "sites": [["Ba", "8c", 0.25, 0.25, 0.25], ["Bi", "4a", 0, 0, 0], ["Rh", "4b", 0.5, 0.5, 0.5], ["O", "24e", 0.2639, 0, 0]]}}, "values": {"formation_energy_eV_per_atom": -1.864, "energy_above_hull_meV_per_atom": 65, "cohesive_energy_eV_per_atom": 4.75, "band_gap_eV": 0.0, "states_at_fermi_level_per_eV_per_atom": 0.55, "unenhanced_sommerfeld_coefficient_mJ_per_K2_per_mol_of_atoms": 1.3, "density_g_per_cm3": 7.51, "volume_Å3_per_atom": 15.08, "magnetic_order": "ferromagnetic", "kind_of_order_is_decided_in_this_method": true, "net_moment_μB_per_formula_unit": 1.93, "formation_energy_with_spin_orbit_eV_per_atom": -1.816, "band_gap_with_spin_orbit_eV": 0.0, "states_at_fermi_level_with_spin_orbit_per_eV_per_atom": 0.5, "dimensions_of_bonding": 3, "is_polar": false, "nearest_neighbours_Å": {"Rh–O": 1.97, "Bi–O": 2.25, "Ba–O": 2.99}, "neighbours": {"Ba": "12 O at 2.99 Å [BaO₁₂ cuboctahedron]", "Bi": "6 O at 2.25 Å [BiO₆ octahedron]", "Rh": "6 O at 1.97 Å [RhO₆ octahedron]", "O": "1 Rh at 1.97 Å, 1 Bi at 2.25 Å (Rh–O–Bi 180°) and 4 Ba at 2.99 Å"}, "shortest_distances_of_other_pairs_Å": {"Ba–Bi": 3.66, "Ba–Rh": 3.66}, "lowest_mixture_of_other_formulas": [{"formula": "BaBiO3", "space_group": "C2/m", "share_of_atoms": 0.5, "formation_energy_eV_per_atom": -1.995, "structure_is_from": "the Materials Project"}, {"formula": "BaRhO3", "space_group": "Pnma", "share_of_atoms": 0.5, "formation_energy_eV_per_atom": -1.864, "structure_is_from": "our own calculations"}], "energy_above_that_mixture_meV_per_atom": 65}, "notes_on_the_results": {"notes": ["Through its 12 O, Ba shares faces with 6 Ba, 4 Bi and 4 Rh, and corners with 12 Ba. Through its 6 O, Bi shares faces with 8 Ba, and corners with 6 Rh. Through its 6 O, Rh shares faces with 8 Ba, and corners with 6 Bi."]}, "run_times": {"relaxation_and_ground_state": ["The learned potential PET-MAD, first guess at the structure, which DFT may not use (10 atoms): 15 s on 4 vCPUs (AMD EPYC).", "r²SCAN single point, 12 runs: from 7 s (10 atoms, 4×4×4 k-mesh, spin-polarised) to 24 s (10 atoms, 1,024 k-points, spin-polarised) on 4 vCPUs (AMD EPYC), summing to 2.6 min.", "r²SCAN single point, 5 runs (spin-polarised): from 10 s (20 atoms, 108 k-points, light settings) to 61 s (40 atoms, 256 k-points) on 16 vCPUs (AMD EPYC), summing to 2.0 min.", "r²SCAN relaxation, 4 runs (spin-polarised): from 13 s (10 atoms, 7×7×7 k-mesh, 6 steps) to 40 s (40 atoms, 100 k-points, 5 steps) on 16 vCPUs (AMD EPYC), summing to 99 s.", "r²SCAN single point with band energies (10 atoms, 1,024 k-points, bands at 68 k-points, spin-polarised): 12 s on 16 vCPUs (AMD EPYC).", "r²SCAN single point with density of states (10 atoms, 5×5×5 k-mesh, 10×10×10 k-mesh for the density of states, spin-polarised): 20 s on 4 vCPUs (AMD EPYC).", "r²SCAN+SOC single point with density of states (10 atoms, 5×5×5 k-mesh, 10×10×10 k-mesh for the density of states): 23 s on 16 vCPUs (AMD EPYC).", "Together these used 81 vCPU-minutes."]}}